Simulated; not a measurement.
{"formula": "CdSe", "space_group": "P6_3mc", "property": "a dopant's or impurity's charge states, levels and formation energy", "of": {"defect": "Sn on Cd's site"}, "series": ["Guests on Cd's site in CdSe (P6_3mc)", "Sn on Cd's site in different crystals"], "results": {"r²SCAN+rVV10": {"method": {"name": "r²SCAN+rVV10 supercell at one k-point, searched from several starting structures in PBEsol, corrected for its size, and set against HSE06's band edges, with the energies of the states that are stable or nearly so from a larger supercell of 96 atoms at four k-points", "program": "VASP 6.6.1 for the supercells and the alignment of the band edges, and our DFT code for the host's permittivities, gap in HSE06 and competing phases, with our own scripts for the search, the relaxations and the size correction", "known_error": "As it's run here, against 16 measured levels of s and p elements on a site (12 in Si or Ge), this method was 0.09 eV off on average, or 7% of the gap (34% at worst), where guessing mid-gap is 31% off. That passed our mark. It gave no value for 2 more. The tests of the method as it's run here weren't blind: the calculation, and our rules for which values count, were refined after results on those cases had been seen, though nothing was fitted to them. Formation energies were checked only for 8 interstitial 3d metals in Si, and were 0.43 eV (16%) from measured ones on average, and mostly too low.", "formation_energies": "They are VASP's, all lowered by 0.02 eV, which is our DFT code's difference from it on single points at a charge of +2, each with its own elements. That is because VASP's PAW files here are lighter."}, "values": {"host_band_gap_in_HSE06_eV": 1.58, "stable_charges": null, "transition_levels": [{"charges": "+2/+1", "above_valence_band_eV": null, "below_conduction_band_eV": null}, {"charges": "+1/0", "above_valence_band_eV": null, "below_conduction_band_eV": null}], "formation_energy_with_fermi_level_at_valence_band_top_eV": {"+2": -1.11, "+1": null, "0": 1.02}, "formation_energy_with_fermi_level_in_mid_gap_eV": null, "growth_for_these_energies": {"favours_the_defect": "most", "chemical_potentials_from_elements_at_0_K_eV": {"Sn": -0.58, "Cd": -1.08}, "in_equilibrium_with": ["solid SnSe from the Materials Project"]}, "unpaired_electrons": {"+2": 0, "+1": 1, "0": 0}}, "bader_charges": {"method": "Bader's partition of r²SCAN+rVV10's density in our DFT code, on VASP's structures and spins, in units of e. They are usually much smaller than formal charges.", "by_the_cell's_charge": {"+2": {"guest": 1.35, "atom_that_it_replaces": 0.82, "nearest_neighbours": [{"element": "Se", "count": 4, "mean_charge": -0.74, "in_the_perfect_crystal": -0.82}]}, "0": {"guest": 0.94, "atom_that_it_replaces": 0.82, "nearest_neighbours": [{"element": "Se", "count": 4, "mean_charge": -0.84, "in_the_perfect_crystal": -0.82}]}}}, "second_code": {"method": "Our DFT code repeated the stable states in r²SCAN+rVV10 as single points on VASP's structures and spins, with its own PAW files and its own energies of the elements. It then searched each for a lower electronic state, with the spin free and the atoms held. The structures, the band edges, any change in a larger supercell and any hydrogen-like estimate are taken from the first calculation, so those aren't checked. For a localised carrier only the closed shell at its structure was repeated, since its energy is taken from that.", "search_by_charge": {"+2": "It found no state more than 0.05 eV lower.", "0": "It found no state more than 0.05 eV lower."}}}, "HSE06": {"method": {"name": "HSE06 supercell at one k-point, with the atoms relaxed from where r²SCAN+rVV10 left them after a search in PBEsol, and corrected for its size, with r²SCAN+rVV10's changes of energy in a larger supercell of 96 atoms at four k-points", "program": "Our DFT code, after the semilocal runs in VASP 6.6.1, with our own scripts for the search, the relaxations and the size correction", "known_error": "As it's run here, against 18 measured levels of s and p elements on a site (13 in Si or Ge), this method was 0.08 eV off on average, or 9% of the gap (36% at worst), and mostly too high, where guessing mid-gap is 32% off. That passed our mark. The tests of the method as it's run here weren't blind: the calculation, and our rules for which values count, were refined after results on those cases had been seen, though nothing was fitted to them."}, "values": {"host_band_gap_eV": 1.58, "stable_charges": [2, 1, 0], "further_charges_may_be_stable": true, "transition_levels": [{"charges": "+2/+1", "above_valence_band_eV": 1.03, "below_conduction_band_eV": 0.56}, {"charges": "+1/0", "above_valence_band_eV": 1.25, "below_conduction_band_eV": 0.34}], "capture_of_a_carrier": {"charge_before": 1, "captures": "hole", "zero_phonon_line_eV": 1.03, "relaxation_energy_eV": 0.48, "mean_phonon_energy_meV": 20, "huang_rhys_factor": 23.4, "classical_barrier_to_nonradiative_capture_eV": 0.16, "emission_peak_if_radiative_eV": 0.55, "emission_width_at_300_K_eV": 0.38}}}, "DD-RSH-CAM": {"method": {"name": "DD-RSH-CAM supercell at one k-point, with the atoms relaxed from where r²SCAN+rVV10 left them after a search in PBEsol, and corrected for its size, with r²SCAN+rVV10's changes of energy in a larger supercell of 96 atoms at four k-points", "program": "Our DFT code, after the semilocal runs in VASP 6.6.1, with our own scripts for the search, the relaxations and the size correction", "known_error": "As it's run here, against 16 measured levels of s and p elements on a site (13 in Si or Ge), this method was 0.10 eV off on average, or 10% of the gap (42% at worst), and mostly too high, where guessing mid-gap is 31% off. That passed our mark. It gave no value for 2 more. The tests of the method as it's run here weren't blind: the calculation, and our rules for which values count, were refined after results on those cases had been seen, though nothing was fitted to them."}, "values": {"host_band_gap_eV": 2.1, "stable_charges": [2, 1, 0], "further_charges_may_be_stable": true, "transition_levels": [{"charges": "+2/+1", "above_valence_band_eV": 1.38, "below_conduction_band_eV": 0.73}, {"charges": "+1/0", "above_valence_band_eV": 1.59, "below_conduction_band_eV": 0.52}], "capture_of_a_carrier": {"charge_before": 1, "captures": "hole", "zero_phonon_line_eV": 1.38, "mean_phonon_energy_meV": 21, "huang_rhys_factor": 24.6, "classical_barrier_to_nonradiative_capture_eV": 0.37, "emission_peak_if_radiative_eV": 0.87}}}}, "formation_energy_from_the_elements_in_mid_gap": {"about": "The guest comes from its element at 0 K, and any atom that it replaces returns to its own, so no compound limits their chemical potentials. The Fermi level is in the middle of HSE06's gap, and each method has its own lowest charge there. The elements have r²SCAN's structures and magnetic orders in each method, but for weak moments and moves worth under 0.05 eV, and any change that r²SCAN found in a larger supercell is added in each. Unless it's noted otherwise, the r²SCAN and rev-vdW-DF2 values are VASP's, shifted by our DFT code's difference from it on single points in r²SCAN. The HSE06 value comes from the same code and supercells as its levels, with no dispersion forces. The rev-vdW-DF2 value comes from single points in VASP on r²SCAN's structures and spins, at each charge within 0.5 eV of the lowest in r²SCAN. HSE06's and rev-vdW-DF2's formation energies haven't been checked against measurements.", "r²SCAN+rVV10": {"no_value": "It isn't settled in this method."}, "HSE06": {"program": "our DFT code", "charge": 2, "energy_eV": 0.97, "by_charge_with_fermi_level_at_valence_band_top_eV": {"+2": -0.61, "+1": 0.41, "0": 1.66}}, "rev-vdW-DF2": {"no_value": "It isn't settled in this method."}}, "explaining_quantities": {"about": "These are for the first supercell, and the charges that came out stable, except those whose energy is only an estimate. Each functional relaxes from the last one's structure, and stops once it's predicted to gain under 8 meV more (16 in r²SCAN, after its first step), so distances may be a few hundredths of an Å off its own minimum, or still the last one's. One k-point can split bonds that should be equal, by as much as 6% for a soft centre in a narrow gap, and so a splitting of that size doesn't show a real distortion. A guest's move off its site may be false too. Orbitals are Kohn–Sham ones at the supercell's one k-point, which misses the band edges, and count from that functional's own valence-band top with no correction for the cell's charge, so they aren't transition levels. The nearest atoms needn't all be bonded.", "host_band_edges_on_r²SCAN+rVV10's_structure_with_the_mean_potentials_aligned": {"r²SCAN+rVV10": {"valence_band_top_eV": 0.0, "conduction_band_bottom_eV": 1.07}, "HSE06": {"valence_band_top_eV": -0.29, "conduction_band_bottom_eV": 1.3}}, "host_static_permittivity_in_r²SCAN_principal_values": [9.4, 9.4, 9.9], "r²SCAN+rVV10": {"moments_and_shares": "within VASP's atomic spheres", "nearest_atoms_of_the_replaced_atom_Å": {"Se": [2.64, 2.64, 2.64, 2.65]}, "by_charge": {"+2": {"is_settled": false, "nearest_atoms_Å": {"Se": [2.56, 2.56, 2.56, 2.57]}, "guest_off_its_site_Å": 0.01, "largest_move_of_a_host_atom_Å": 0.1, "the_cell's_moment_μB": 0, "highest_filled_orbital": {"eV": -0.3, "percent_on_the_guest": 0}, "lowest_empty_orbital": {"eV": 1.39}}, "+1": {"is_settled": false, "nearest_atoms_Å": {"Se": [2.72, 2.72, 2.72, 2.73]}, "guest_off_its_site_Å": 0.02, "largest_move_of_a_host_atom_Å": 0.1, "percent_of_the_trapped_carrier_on_the_guest": 26}, "0": {"is_settled": false, "no_atom_moved_in_this_functional": true, "nearest_atoms_Å": {"Se": [2.83, 2.83, 2.85, 2.85]}, "guest_off_its_site_Å": 0.13, "largest_move_of_a_host_atom_Å": 0.29, "the_cell's_moment_μB": 0, "highest_filled_orbital": {"eV": 0.92, "percent_on_the_guest": 25}, "lowest_empty_orbital": {"eV": 2.23, "percent_on_the_guest": 3}}}}, "HSE06": {"moments_and_shares": "Hirshfeld's and Voronoi's, in our DFT code", "nearest_atoms_of_the_replaced_atom_Å": {"Se": [2.64, 2.64, 2.64, 2.65]}, "by_charge": {"+2": {"no_atom_moved_in_this_functional": true, "nearest_atoms_Å": {"Se": [2.56, 2.56, 2.56, 2.57]}, "guest_off_its_site_Å": 0.01, "largest_move_of_a_host_atom_Å": 0.1, "the_cell's_moment_μB": 0, "highest_filled_orbital": {"eV": -0.32, "percent_on_the_guest": 0}, "lowest_empty_orbital": {"eV": 1.94, "percent_on_the_guest": 19}}, "+1": {"nearest_atoms_Å": {"Se": [2.68, 2.69, 2.69, 2.7]}, "guest_off_its_site_Å": 0.02, "largest_move_of_a_host_atom_Å": 0.07, "the_cell's_moment_μB": 1, "moment_on_the_guest_μB": 0.19, "highest_filled_orbital": {"eV": 1.08, "percent_on_the_guest": 21}, "lowest_empty_orbital": {"eV": 1.84, "percent_on_the_guest": 20}}, "0": {"no_atom_moved_in_this_functional": true, "nearest_atoms_Å": {"Se": [2.83, 2.83, 2.85, 2.85]}, "guest_off_its_site_Å": 0.13, "largest_move_of_a_host_atom_Å": 0.29, "the_cell's_moment_μB": 0, "highest_filled_orbital": {"eV": 1.02, "percent_on_the_guest": 19}, "lowest_empty_orbital": {"eV": 2.76, "percent_on_the_guest": 2}}}}, "DD-RSH-CAM": {"moments_and_shares": "Hirshfeld's and Voronoi's, in our DFT code", "nearest_atoms_of_the_replaced_atom_Å": {"Se": [2.64, 2.64, 2.64, 2.65]}, "by_charge": {"+2": {"nearest_atoms_Å": {"Se": [2.54, 2.54, 2.55, 2.55]}, "guest_off_its_site_Å": 0.01, "largest_move_of_a_host_atom_Å": 0.11, "the_cell's_moment_μB": 0, "highest_filled_orbital": {"eV": -0.33, "percent_on_the_guest": 0}, "lowest_empty_orbital": {"eV": 2.51, "percent_on_the_guest": 19}}, "+1": {"nearest_atoms_Å": {"Se": [2.68, 2.68, 2.68, 2.69]}, "guest_off_its_site_Å": 0.02, "largest_move_of_a_host_atom_Å": 0.07, "the_cell's_moment_μB": 1, "moment_on_the_guest_μB": 0.19, "highest_filled_orbital": {"eV": 1.23, "percent_on_the_guest": 22}, "lowest_empty_orbital": {"eV": 2.36, "percent_on_the_guest": 20}}, "0": {"no_atom_moved_in_this_functional": true, "nearest_atoms_Å": {"Se": [2.83, 2.83, 2.85, 2.85]}, "guest_off_its_site_Å": 0.13, "largest_move_of_a_host_atom_Å": 0.29, "the_cell's_moment_μB": 0, "highest_filled_orbital": {"eV": 1.15, "percent_on_the_guest": 20}, "lowest_empty_orbital": {"eV": 3.28, "percent_on_the_guest": 2}}}}}, "structure": {"host": {"relaxed_in": "r²SCAN+rVV10", "relaxed_by": "our DFT code", "cell": {"a": 4.316, "c": 7.043}, "sites": [["Cd", "2b", "1/3", "2/3", 0], ["Se", "2b", "1/3", "2/3", 0.3757]], "starting_structure": "a measured one from the Crystallography Open Database"}, "defect_in_r²SCAN+rVV10": {"supercell_vectors_Å": [[8.633, 0.0, -7.043], [-4.316, 7.476, -7.043], [4.316, 7.476, 7.043]], "the_16_nearest_atoms_from_the_guest_by_charge_Å": {"+2, not settled": [["Se", -2.09, -1.2, -0.84], ["Se", 2.09, -1.22, -0.84], ["Se", -0.01, 2.42, -0.83], ["Se", 0.02, 0.01, 2.57], ["Cd", -2.2, -1.28, 3.52], ["Cd", -2.14, -1.22, -3.59], ["Cd", 0.02, 2.48, -3.59], ["Cd", 2.22, 3.76, 0.06], ["Cd", -0.01, 2.58, 3.53], ["Cd", 2.15, -1.24, -3.59], ["Cd", -4.37, 0.05, 0.06], ["Cd", 4.37, 0.05, 0.03], ["Cd", 2.25, -1.27, 3.53], ["Cd", 2.13, -3.82, 0.06], ["Cd", -2.14, -3.82, 0.03], ["Cd", -2.24, 3.76, 0.04]], "+1, not settled": [["Se", 2.23, -1.28, -0.89], ["Se", -2.22, -1.29, -0.9], ["Se", 0.01, 2.57, -0.9], ["Se", 0.03, 0.01, 2.73], ["Cd", -2.18, -1.27, 3.54], ["Cd", -2.14, -1.23, -3.58], ["Cd", -4.37, 0.03, 0.03], ["Cd", -2.21, 3.77, 0.02], ["Cd", 0.01, 2.56, 3.54], ["Cd", 2.18, -1.24, -3.58], ["Cd", 0.03, 2.51, -3.58], ["Cd", 2.22, 3.77, 0.03], ["Cd", -2.16, -3.81, 0.02], ["Cd", 2.16, -3.8, 0.03], ["Cd", 4.38, 0.03, 0.03], ["Cd", 2.24, -1.26, 3.55]], "0, not settled": [["Se", 2.34, -1.23, -1.01], ["Se", 0.1, 2.62, -1.05], ["Se", 0.12, 0.03, 2.85], ["Se", -2.28, -1.35, -1.08], ["Cd", -2.1, -1.22, 3.49], ["Cd", -2.06, 3.77, -0.07], ["Cd", -4.31, 0.02, -0.12], ["Cd", -2.1, -3.76, -0.06], ["Cd", 2.27, -3.71, -0.12], ["Cd", 0.11, 2.57, 3.51], ["Cd", 2.31, -1.25, 3.51], ["Cd", -2.09, -1.24, -3.69], ["Cd", 2.27, 3.79, -0.12], ["Cd", 4.43, 0.05, -0.04], ["Cd", 2.28, -1.21, -3.64], ["Se", 0.09, 0.03, -4.47]]}}}, "notes": {"on all the methods": ["Charges from +2 to 0 were calculated, in a supercell of 48 atoms whose images lie 11.1 Å apart. There, at one mean-value k-point, away from Γ, VASP relaxed 32 defect structures with PBEsol, and then, with r²SCAN+rVV10, the best at each charge that the defect held. A relaxation stops, often at its first step in the second functional, once it is predicted to gain under 4 meV more in the first or 8 meV in the second (16 after its first step), and that gain is counted. One that runs out of steps may have up to 50 meV left. The size correction (after Kumagai and Oba) uses a static permittivity of 9.4 to 10.0 by axis. Of the structures in PBEsol, 20 began from random distortions, at charges of +2, +1 and 0. Where PBEsol left other forms near the best there, the lowest few were relaxed in r²SCAN+rVV10 too. That stage found no clearly lower state that is counted.", "No run was made at a negative charge, since the search stops where PBEsol shows no level of the defect's own for more electrons, so such a state isn't ruled out.", "Only the nearest neighbours are listed, so longer bonds may be left out.", "Every value leaves out spin–orbit coupling, which in r²SCAN+rVV10 narrows the host's gap by 0.12 eV (11%).", "The host was relaxed with its symmetry kept. On a coarser k-mesh that both codes took, VASP's gap with the supercell's PAW files differs from our DFT code's in HSE06 by −0.005 eV (−0.3%), and in DD-RSH-CAM by +0.011 eV (+0.5%).", "DD-RSH-CAM's share of exact exchange comes from the electronic permittivity in r²SCAN, and wasn't made self-consistent. Fitted to the screening in the random-phase approximation on r²SCAN's bands, its inverse range is 1.19 Å⁻¹.", "The search can still miss a lower structure. In 91 settled defects of a random sample, twelve further random starting structures at each charge that they held lowered the least energy at some Fermi level by over 0.1 eV in 11, in r²SCAN's first supercell. The median of those falls was 0.4 eV (17% of the gap), and the largest 1.9 eV. Counting unstable charges too, 27 of 424 states fell by over 0.1 eV. This record's values include no such further random structures.", "To scale any error here, 0.1 eV is 6.3% of this crystal's gap in HSE06. The tests and other runs of ours that the methods' notes cite mostly used earlier builds of the programs."], "on r²SCAN+rVV10": ["Aligned by the mean electrostatic potential, HSE06's valence-band top lies 0.29 eV below r²SCAN+rVV10's, and its conduction-band bottom 0.22 eV above r²SCAN+rVV10's, whose gap is 1.07 eV with the supercell's settings. Unless it is said below, a deep level stays put while those edges move, so its depth changes by that edge's shift.", "With r²SCAN+rVV10, VASP also relaxed the states that are stable or nearly so in a larger supercell, of 96 atoms whose images lie 14.1 Å apart, and corrected them likewise. That changed their energies by +0.03 eV at +2, 0.00 eV at +1, −0.02 eV at +1 with the electron trapped and −0.02 eV at 0. In that cell they and the perfect crystal were last relaxed with four k-points in place of one, which by itself changed their energies by up to 0.01 eV, except that a state with a trapped or a widely spread carrier kept one, and takes that change from a state without it. The results include those changes, while the structures and the relaxation that follows a capture are the first cell's. Any other charge takes the change of the nearest one that was repeated without a trapped carrier. Counting from the valence-band top, the first cell alone gave (+2/+1) at 0.84 eV; (+1/0) unsettled at 1.34 eV. Not all of that is settled.", "The charges' crossing (+2/0) lies 1.07 eV above the valence-band top.", "At a charge of +2, it has 4 Se at 2.56 Å, where Cd had 4 Se at 2.64 Å. At a charge of 0, it has 4 Se at 2.83 to 2.85 Å, where Cd had 4 Se at 2.64 Å. At a charge of +1 the defect has the localised electron. 26% of its orbital is on one Sn, with 56% in all on four Se nearby. The Sn's 4 bonds to Se, of 2.56 Å, lengthen by 0.16 Å.", "The following capture's numbers are only for information, and aren't settled, since the energy of one of its two charges isn't. At a charge of +1 the defect can capture a hole from the valence-band top, which frees 0.79 eV. The atoms then move, by 3.3 amu^½ Å in mass-weighted distance, and give 0.51 eV to phonons, so the emission peaks at 0.28 eV. Of that relaxation, 0.08 eV is the correction for the cell's size, mostly for the ions' polarisation beyond it. The motion and its forces are only those within the cell. By the forces that set off that motion, the phonons' mean energy is 19 meV, and so the Huang–Rhys factor is 27. That makes the band 0.23 eV wide at half its height in the cold, and 0.39 eV at 300 K. The two states' parabolas cross 0.04 eV up, which is the classical barrier to capture without light. Any error in HSE06's gap passes into these energies.", "At a charge of +1 the electron is loosely trapped. In our tests such ones came out up to 1.1 eV deeper than in HSE06, so that charge's energy and levels aren't settled. That charge may be the lowest in mid-gap, so the energy there isn't settled.", "These numbers aren't settled, and are only for information. The charges that came out stable are +2, +1 and 0. With the Fermi level at the valence-band top, the formation energy came out at −0.32 eV at a charge of +1. A localised carrier's energy is from an orbital of the distorted cell without it, and moves with its band edge from r²SCAN to HSE06. Counted from the valence-band top, the runs put the level (+2/+1) at 0.79 eV and the level (+1/0) at 1.34 eV. In mid-gap the formation energy came out at 0.47 eV.", "With the Fermi level less than 0.56 eV above the valence-band top its energy is below zero, so it would form until it had pushed the Fermi level back.", "The chemical potentials rest on energies at 0 K in r²SCAN+rVV10, by our DFT code, of the elements, the host and any competing phases, each relaxed within its symmetry and searched for lower magnetic states in small cells. Those phases were picked from lists of known and predicted crystals by earlier calculations and learned potentials' estimates, so one may have been missed. Unmeasured cells that seem to be only the host with a little of the guest weren't counted.", "The formation energy depends only on the difference between the two chemical potentials, and other pairs may give the same."], "on HSE06": ["Our DFT code then relaxed the perfect cell and four of the defect's structures in HSE06, on the same lattice but without dispersion forces. The perfect cell's atoms hardly moved. The valence-band top and the gap of 1.58 eV are HSE06's by our DFT code for the crystal's own cell, whose atoms were relaxed likewise, but on a k-mesh and with its symmetry kept. That hardly changed the gap.", "At each structure's end our DFT code searched for a lower electronic state, with the net spin free. The atoms were held in that search, so it can miss a state that is lower only once they have moved. For the states that count it found none more than 0.03 eV lower.", "With r²SCAN+rVV10, VASP also relaxed the states that are stable or nearly so in a larger supercell, of 96 atoms whose images lie 14.1 Å apart, and corrected them likewise. That changed their energies by +0.03 eV at +2, −0.02 eV at +1 and −0.02 eV at 0. In that cell they and the perfect crystal were last relaxed with four k-points in place of one, which by itself changed their energies by up to 0.01 eV, except that a state with a trapped or a widely spread carrier kept one, and takes that change from a state without it. HSE06 wasn't run in that cell, and its energies at those charges are given the same changes. Any other charge takes the change of the nearest one that was repeated without a trapped carrier. Where its own electron is spread and not trapped, that state takes the change of the one without it.", "As the Fermi level rises through the gap, the defect's charge goes from +2 to +1, then 0. (+2/+1) lies 1.03 eV above the valence-band top and 0.56 eV below the conduction-band bottom. (+1/0) lies 1.25 eV above the valence-band top and 0.34 eV below the conduction-band bottom. No negative state was found to be stable in the gap.", "Counting from the valence-band top, the study from r²SCAN+rVV10's energies, in the same gap, has (+2/+1) at 0.79 eV; (+1/0) unsettled at 1.34 eV. That study's energy at a charge of +1 isn't plain r²SCAN's, whose self-interaction tends to spread a carrier. The trapped electron's energy is taken from its orbital, as calculated in the same structure without that carrier. Not all of that study's levels are settled.", "At a charge of +2, it has 4 Se at 2.56 Å, where Cd had 4 Se at 2.64 Å. At a charge of +1, with one unpaired electron and 79% of the atoms' spin on one Sn and four Se, it has 4 Se at 2.69 Å, where Cd had 4 Se at 2.64 Å. At a charge of 0, it has 4 Se at 2.83 to 2.85 Å, where Cd had 4 Se at 2.64 Å.", "The defect's own relaxation in HSE06 gained 0.00 eV at +2, 0.01 eV at +1 and 0.00 eV at 0. With self-interaction taken out, the study in r²SCAN traps an electron 0.79 eV from the conduction-band bottom, at a charge of +1. Methods can differ by half an eV or more on such a carrier, even on one structure.", "At a charge of +1 the defect can capture a hole from the valence-band top, which frees 1.03 eV. The atoms then move, by 2.9 amu^½ Å in mass-weighted distance, and give 0.48 eV to phonons, so the emission peaks at 0.55 eV. Of that relaxation, 0.10 eV is the correction for the cell's size, mostly for the ions' polarisation beyond it. The motion and its forces are only those within the cell. By the forces that set off that motion, the phonons' mean energy is 20 meV, and so the Huang–Rhys factor is 23. That makes the band 0.23 eV wide at half its height in the cold, and 0.38 eV at 300 K. The two states' parabolas cross 0.16 eV up, which is the classical barrier to capture without light. Any error in HSE06's gap passes into these energies. Stiff modes rule the phonons' mean energy, so the Huang–Rhys factor is a lower bound. This hybrid's light, as it's calculated here, wasn't checked against measurement. This capture's relaxation rests on one k-point in the first supercell, and has no usable check on more. ", "The charge +1 is stable by only 0.11 eV, which is within this method's error, so it may not be stable at all."], "on DD-RSH-CAM": ["Our DFT code then relaxed the perfect cell and four of the defect's structures in DD-RSH-CAM, on the same lattice but without dispersion forces. The perfect cell's atoms hardly moved. The valence-band top and the gap of 2.10 eV are DD-RSH-CAM's by our DFT code for the crystal's own cell, whose atoms were relaxed likewise, but on a k-mesh and with its symmetry kept. That hardly changed the gap. DD-RSH-CAM's share of exact exchange falls from 100% at short range to 16% at long range, which is the inverse of the crystal's electronic permittivity, and is half way between at 0.4 Å.", "At each structure's end our DFT code searched for a lower electronic state, with the net spin free. The atoms were held in that search, so it can miss a state that is lower only once they have moved. For the states that count it found none more than 0.03 eV lower.", "With r²SCAN+rVV10, VASP also relaxed the states that are stable or nearly so in a larger supercell, of 96 atoms whose images lie 14.1 Å apart, and corrected them likewise. That changed their energies by +0.03 eV at +2, −0.02 eV at +1 and −0.02 eV at 0. In that cell they and the perfect crystal were last relaxed with four k-points in place of one, which by itself changed their energies by up to 0.01 eV, except that a state with a trapped or a widely spread carrier kept one, and takes that change from a state without it. DD-RSH-CAM wasn't run in that cell, and its energies at those charges are given the same changes. Any other charge takes the change of the nearest one that was repeated without a trapped carrier. Where its own electron is spread and not trapped, that state takes the change of the one without it.", "As the Fermi level rises through the gap, the defect's charge goes from +2 to +1, then 0. (+2/+1) lies 1.38 eV above the valence-band top and 0.73 eV below the conduction-band bottom. (+1/0) lies 1.59 eV above the valence-band top and 0.52 eV below the conduction-band bottom. No negative state was found to be stable in the gap.", "Counting from the valence-band top, the study from r²SCAN+rVV10's energies, in HSE06's gap of 1.6 eV, has (+2/+1) at 0.79 eV; (+1/0) unsettled at 1.34 eV. That puts (+2/+1) 0.79 eV below HSE06's conduction-band bottom. That study's energy at a charge of +1 isn't plain r²SCAN's, whose self-interaction tends to spread a carrier. The trapped electron's energy is taken from its orbital, as calculated in the same structure without that carrier. Not all of that study's levels are settled.", "At a charge of +2, it has 4 Se at 2.55 Å, where Cd had 4 Se at 2.64 Å. At a charge of +1, with one unpaired electron and 80% of the atoms' spin on one Sn and four Se, it has 4 Se at 2.68 Å, where Cd had 4 Se at 2.64 Å. At a charge of 0, it has 4 Se at 2.83 to 2.85 Å, where Cd had 4 Se at 2.64 Å.", "The defect's own relaxation in DD-RSH-CAM gained 0.00 eV at +2, 0.01 eV at +1 and 0.00 eV at 0. With self-interaction taken out, the study in r²SCAN traps an electron 0.79 eV from the conduction-band bottom, at a charge of +1. Methods can differ by half an eV or more on such a carrier, even on one structure.", "At a charge of +1 the defect can capture a hole from the valence-band top, which frees 1.38 eV. The atoms then move, by 3.2 amu^½ Å in mass-weighted distance, and give 0.51 eV to phonons, so the emission peaks at 0.87 eV. Of that relaxation, 0.10 eV is the correction for the cell's size, mostly for the ions' polarisation beyond it. The motion and its forces are only those within the cell. By the forces that set off that motion, the phonons' mean energy is 21 meV, and so the Huang–Rhys factor is 25. That makes the band 0.24 eV wide at half its height in the cold, and 0.39 eV at 300 K. The two states' parabolas cross 0.37 eV up, which is the classical barrier to capture without light. Any error in DD-RSH-CAM's gap passes into these energies. Stiff modes rule the phonons' mean energy, so the Huang–Rhys factor is a lower bound. This hybrid's light, as it's calculated here, wasn't checked against measurement. This capture's relaxation rests on one k-point in the first supercell, and has no usable check on more. ", "The charge +1 is stable by only 0.11 eV, which is within this method's error, so it may not be stable at all."]}, "run_times": ["HSE06 single point, with a search for lower states, in our DFT code, 2 runs (48 atoms): 153 to 189 s each on 8 vCPUs (AMD EPYC, Intel Xeon).", "HSE06 relaxation, with a search for lower states, in our DFT code, 5 runs (48 atoms): 92 to 1,365 s each on 8 vCPUs (AMD EPYC, Intel Xeon).", "HSE06 band edges of the host in our DFT code (4 atoms): 6 s on 16 vCPUs (AMD EPYC).", "HSE06 relaxation of the host's own cell in our DFT code (4 atoms): 55 s on 8 vCPUs (Intel Xeon).", "DD-RSH-CAM single point, with a search for lower states, in our DFT code, 2 runs (48 atoms): 140 to 236 s each on 8 vCPUs (AMD EPYC).", "DD-RSH-CAM relaxation, with a search for lower states, in our DFT code, 5 runs (48 atoms): 107 to 1,135 s each on 8 vCPUs (AMD EPYC, Intel Xeon).", "DD-RSH-CAM band edges of the host in our DFT code (4 atoms): 9 s on 16 vCPUs (AMD EPYC).", "DD-RSH-CAM relaxation of the host's own cell in our DFT code (4 atoms): 51 s on 8 vCPUs (Intel Xeon).", "HSE06 single point of a reference in our DFT code, 2 runs (2 atoms): 12 to 17 s each on 8 vCPUs (AMD EPYC).", "r²SCAN+rVV10 single point, with a search for lower states, in our DFT code, 4 runs (48 atoms): 43 to 85 s each on 8 vCPUs (AMD EPYC, Intel Xeon).", "r²SCAN+rVV10 single point of a reference in our DFT code, 2 runs (2 atoms): 4 to 5 s each on 8 vCPUs (AMD EPYC, Intel Xeon)."]}